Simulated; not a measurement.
{"formula": "SrCoNi2", "space_group": "R-3m", "property": "altermagnetism and spin splitting", "method": {"name": "r²SCAN", "program": "dft", "known_error": "Its classing of a given order agreed with a second analysis for all 137 antiferromagnets in our tests, so it is as sure as the calculated order and structure."}, "notes": ["These values belong to the calculated collinear order, which may well not be the real one, and another order would have others.", "The remaining notes are on the crystal's structure and ground state.", "r²SCAN puts the magnetic metals Cr, Fe and Co too low in energy beside many of their compounds, so one that has been made can seem unstable, most of all where that element is among its competing phases.", "r²SCAN can give a metal moments that are too large, or that the real one lacks, and can choose the wrong order."], "caution": "The crystal's structure or ground state is in some doubt; see the notes after the results.", "values": {"is_altermagnet": false, "largest_spin_moment_within_a_sphere_μB": 1.95}, "structure": {"cell": {"a": 4.05, "c": 15.686}, "sites": [["Sr", "3a", 0, 0, 0], ["Co", "3b", 0, 0, 0.5], ["Ni", "6c", 0, 0, 0.1862]], "relaxed_in": "r²SCAN", "starting_structure": "a calculated one from the Alexandria database"}, "ground_state": {"method": "r²SCAN", "program": "dft", "energy_above_hull_meV_per_atom": 50, "magnetic_order": "antiferromagnetic", "kind_of_order_is_decided_in_this_method": false}, "notes_on_the_results": {"notes": ["In the calculated order, spins are parallel out to 4.72 Å, and opposed in all of the Co–Ni pairs at 4.92 Å and in all of the Ni–Ni pairs at 5.17 Å. The real crystal's pattern can be another.", "It isn't an altermagnet, since a translation takes one spin's atoms to the other's, which makes the two spins' bands the same at every k-point. None of the orders that were searched is one.", "The remaining notes are on the crystal's structure and ground state.", "The magnetic order is undecided, since the lowest states are too close to rank with confidence."]}}